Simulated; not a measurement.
{"series": "the step Si–Si + HF → Si–F + H–Si, at the O vacancy of amorphous SiO₂ in a stack of amorphous La₂O₃ on amorphous SiO₂, by its depth at interface 1, amorphous La₂O₃ under amorphous SiO₂", "what_changes": "its depth, and with it the local bonds and strain, which differ from site to site", "about": "These values are gathered from the members' own records, and the series may have further members that aren't given here. A pair of members is compared in the methods that have both. The methods disagree on it if two put it in opposite orders, each by more than any stated margin, and it's otherwise too close to tell if one is within that margin. Signs are counted likewise. A percentage is null where the mean size is within the margin. Agreement between methods doesn't show that they're right.", "quantities": [{"quantity": "the barrier from the start, in eV", "methods_and_checks": ["Plane-wave PAW DFT, with waves that fade out about a cutoff of 510 eV and end at 561, the one k-point (¼, ¼, ¼) and 0.01 eV of Gaussian smearing. A learned potential proposed each route, and r²SCAN and HSE06 each relaxed its ends and its elastic band, unless a member's note says otherwise. The other hybrids are single points on HSE06's path, and the other functionals on r²SCAN's. Each member has its own lowest route, so the partner atoms can differ, as well as what the series changes. A route has a start and an end. Each is this route's own local minimum, with the reactants or the products side by side, and their lowest form can lie well under it. A site alone was relaxed once from the clean stack's structure, with no search for lower forms. Against 10 measured activation energies of H₂'s reaction with dangling bonds and of the H's loss, with zero-point terms, HSE06 was 0.35 eV off on average (16% of their size). That missed our marks, but beat predicting no change between like cases. The others' mean misses were: HISS 0.36 eV (17%), r²SCAN 0.39 eV (18%). At the Si and Ge of a channel, its barriers counted from H₂ in the gas were on average 0.33 eV too low (21%), and its energies to free an H atom 0.48 eV too high (18%). Some of the measured barriers count from H₂ dissolved in the oxide, which could move that first error by 0.1 eV (6%) either way. Those are all in Si, SiGe, SiC or SiO₂, and no other material's, passivant's or step's energy was checked."], "members": [{"member": "at a depth of 1.2 Å (O38, which was bonded to four O)", "note": "In HSE06 and r²SCAN an atom over 5 Å away moves by over 0.4 Å between the ends, so the energies may include a change in the stack itself. In r²SCAN another route's end, with the products placed otherwise, lies 0.40 eV under this one's, so the barrier from there is that much higher. The two paths differ in whether La8–O81, La19–O168, La8–O195, La16–O87, La19–O177 and La25–O185 change, so some of the functionals' spread may come from that.", "HSE06": 1.6, "HISS": 1.71, "r²SCAN": 1.52, "r²SCAN+rVV10": 1.53, "RPBE": 1.43}, {"member": "at a depth of 5.9 Å (O179, which was bonded to four O)", "note": "In HSE06 and r²SCAN the program warned that an end may lie above its minimum, which would make the barrier from it too low.", "HSE06": 1.04, "HISS": 1.13, "r²SCAN": 0.95, "r²SCAN+rVV10": 0.95, "RPBE": 0.96}], "agreement": {"margin": 0.05, "all methods": {"on_each_member's_sign": {"agree": 2, "disagree": 0}, "on_each_pair's_order": {"agree": 1, "disagree": 0}}, "HISS against HSE06": {"on_each_member's_sign": {"agree": 2, "disagree": 0}, "on_each_pair's_order": {"agree": 1, "disagree": 0}, "mean_difference": 0.1, "mean_absolute_difference_as_percent_of_the_mean_size": 7.6, "mean_absolute_difference_in_changes_between_members_as_percent_of_their_mean_size": 3.6}, "r²SCAN against HSE06": {"on_each_member's_sign": {"agree": 2, "disagree": 0}, "on_each_pair's_order": {"agree": 1, "disagree": 0}, "mean_difference": -0.085, "mean_absolute_difference_as_percent_of_the_mean_size": 6.4, "mean_absolute_difference_in_changes_between_members_as_percent_of_their_mean_size": 1.8}, "r²SCAN+rVV10 against HSE06": {"on_each_member's_sign": {"agree": 2, "disagree": 0}, "on_each_pair's_order": {"agree": 1, "disagree": 0}, "mean_difference": -0.08, "mean_absolute_difference_as_percent_of_the_mean_size": 6.1, "mean_absolute_difference_in_changes_between_members_as_percent_of_their_mean_size": 3.6}, "RPBE against HSE06": {"on_each_member's_sign": {"agree": 2, "disagree": 0}, "on_each_pair's_order": {"agree": 1, "disagree": 0}, "mean_difference": -0.125, "mean_absolute_difference_as_percent_of_the_mean_size": 9.5, "mean_absolute_difference_in_changes_between_members_as_percent_of_their_mean_size": 16.1}}}, {"quantity": "the reverse barrier, in eV", "methods_and_checks": ["Plane-wave PAW DFT, with waves that fade out about a cutoff of 510 eV and end at 561, the one k-point (¼, ¼, ¼) and 0.01 eV of Gaussian smearing. A learned potential proposed each route, and r²SCAN and HSE06 each relaxed its ends and its elastic band, unless a member's note says otherwise. The other hybrids are single points on HSE06's path, and the other functionals on r²SCAN's. Each member has its own lowest route, so the partner atoms can differ, as well as what the series changes. A route has a start and an end. Each is this route's own local minimum, with the reactants or the products side by side, and their lowest form can lie well under it. A site alone was relaxed once from the clean stack's structure, with no search for lower forms. Against 10 measured activation energies of H₂'s reaction with dangling bonds and of the H's loss, with zero-point terms, HSE06 was 0.35 eV off on average (16% of their size). That missed our marks, but beat predicting no change between like cases. The others' mean misses were: HISS 0.36 eV (17%), r²SCAN 0.39 eV (18%). At the Si and Ge of a channel, its barriers counted from H₂ in the gas were on average 0.33 eV too low (21%), and its energies to free an H atom 0.48 eV too high (18%). Some of the measured barriers count from H₂ dissolved in the oxide, which could move that first error by 0.1 eV (6%) either way. Those are all in Si, SiGe, SiC or SiO₂, and no other material's, passivant's or step's energy was checked."], "members": [{"member": "at a depth of 1.2 Å (O38, which was bonded to four O)", "note": "In HSE06 and r²SCAN an atom over 5 Å away moves by over 0.4 Å between the ends, so the energies may include a change in the stack itself. In r²SCAN another route's end, with the products placed otherwise, lies 0.40 eV under this one's, so the barrier from there is that much higher. The two paths differ in whether La8–O81, La19–O168, La8–O195, La16–O87, La19–O177 and La25–O185 change, so some of the functionals' spread may come from that.", "HSE06": 2.77, "HISS": 3.1, "r²SCAN": 2.71, "r²SCAN+rVV10": 2.7, "RPBE": 2.13}, {"member": "at a depth of 5.9 Å (O179, which was bonded to four O)", "note": "In HSE06 and r²SCAN the program warned that an end may lie above its minimum, which would make the barrier from it too low.", "HSE06": 2.7, "HISS": 2.96, "r²SCAN": 2.8, "r²SCAN+rVV10": 2.79, "RPBE": 2.53}], "agreement": {"margin": 0.05, "all methods": {"on_each_member's_sign": {"agree": 2, "disagree": 0}, "on_each_pair's_order": {"agree": 0, "disagree": 1}}, "HISS against HSE06": {"on_each_member's_sign": {"agree": 2, "disagree": 0}, "on_each_pair's_order": {"agree": 1, "disagree": 0}, "mean_difference": 0.295, "mean_absolute_difference_as_percent_of_the_mean_size": 10.8, "mean_absolute_difference_in_changes_between_members_as_percent_of_their_mean_size": 100.0}, "r²SCAN against HSE06": {"on_each_member's_sign": {"agree": 2, "disagree": 0}, "on_each_pair's_order": {"agree": 0, "disagree": 1}, "mean_difference": 0.02, "mean_absolute_difference_as_percent_of_the_mean_size": 2.9, "mean_absolute_difference_in_changes_between_members_as_percent_of_their_mean_size": 228.6}, "r²SCAN+rVV10 against HSE06": {"on_each_member's_sign": {"agree": 2, "disagree": 0}, "on_each_pair's_order": {"agree": 0, "disagree": 1}, "mean_difference": 0.01, "mean_absolute_difference_as_percent_of_the_mean_size": 2.9, "mean_absolute_difference_in_changes_between_members_as_percent_of_their_mean_size": 228.6}, "RPBE against HSE06": {"on_each_member's_sign": {"agree": 2, "disagree": 0}, "on_each_pair's_order": {"agree": 0, "disagree": 1}, "mean_difference": -0.405, "mean_absolute_difference_as_percent_of_the_mean_size": 14.8, "mean_absolute_difference_in_changes_between_members_as_percent_of_their_mean_size": 671.4}}}, {"quantity": "the reaction energy, in eV", "methods_and_checks": ["Plane-wave PAW DFT, with waves that fade out about a cutoff of 510 eV and end at 561, the one k-point (¼, ¼, ¼) and 0.01 eV of Gaussian smearing. A learned potential proposed each route, and r²SCAN and HSE06 each relaxed its ends and its elastic band, unless a member's note says otherwise. The other hybrids are single points on HSE06's path, and the other functionals on r²SCAN's. Each member has its own lowest route, so the partner atoms can differ, as well as what the series changes. A route has a start and an end. Each is this route's own local minimum, with the reactants or the products side by side, and their lowest form can lie well under it. A site alone was relaxed once from the clean stack's structure, with no search for lower forms. Against 10 measured activation energies of H₂'s reaction with dangling bonds and of the H's loss, with zero-point terms, HSE06 was 0.35 eV off on average (16% of their size). That missed our marks, but beat predicting no change between like cases. The others' mean misses were: HISS 0.36 eV (17%), r²SCAN 0.39 eV (18%). At the Si and Ge of a channel, its barriers counted from H₂ in the gas were on average 0.33 eV too low (21%), and its energies to free an H atom 0.48 eV too high (18%). Some of the measured barriers count from H₂ dissolved in the oxide, which could move that first error by 0.1 eV (6%) either way. Those are all in Si, SiGe, SiC or SiO₂, and no other material's, passivant's or step's energy was checked."], "members": [{"member": "at a depth of 1.2 Å (O38, which was bonded to four O)", "note": "In HSE06 and r²SCAN an atom over 5 Å away moves by over 0.4 Å between the ends, so the energies may include a change in the stack itself. In r²SCAN another route's end, with the products placed otherwise, lies 0.40 eV under this one's, so the barrier from there is that much higher. The two paths differ in whether La8–O81, La19–O168, La8–O195, La16–O87, La19–O177 and La25–O185 change, so some of the functionals' spread may come from that.", "HSE06": -1.17, "HISS": -1.39, "r²SCAN": -1.19, "r²SCAN+rVV10": -1.17, "RPBE": -0.7}, {"member": "at a depth of 5.9 Å (O179, which was bonded to four O)", "note": "In HSE06 and r²SCAN the program warned that an end may lie above its minimum, which would make the barrier from it too low.", "HSE06": -1.66, "HISS": -1.83, "r²SCAN": -1.85, "r²SCAN+rVV10": -1.84, "RPBE": -1.57}], "agreement": {"margin": 0.05, "all methods": {"on_each_member's_sign": {"agree": 2, "disagree": 0}, "on_each_pair's_order": {"agree": 1, "disagree": 0}}, "HISS against HSE06": {"on_each_member's_sign": {"agree": 2, "disagree": 0}, "on_each_pair's_order": {"agree": 1, "disagree": 0}, "mean_difference": -0.195, "mean_absolute_difference_as_percent_of_the_mean_size": 13.8, "mean_absolute_difference_in_changes_between_members_as_percent_of_their_mean_size": 10.2}, "r²SCAN against HSE06": {"on_each_member's_sign": {"agree": 2, "disagree": 0}, "on_each_pair's_order": {"agree": 1, "disagree": 0}, "mean_difference": -0.105, "mean_absolute_difference_as_percent_of_the_mean_size": 7.4, "mean_absolute_difference_in_changes_between_members_as_percent_of_their_mean_size": 34.7}, "r²SCAN+rVV10 against HSE06": {"on_each_member's_sign": {"agree": 2, "disagree": 0}, "on_each_pair's_order": {"agree": 1, "disagree": 0}, "mean_difference": -0.09, "mean_absolute_difference_as_percent_of_the_mean_size": 6.4, "mean_absolute_difference_in_changes_between_members_as_percent_of_their_mean_size": 36.7}, "RPBE against HSE06": {"on_each_member's_sign": {"agree": 2, "disagree": 0}, "on_each_pair's_order": {"agree": 1, "disagree": 0}, "mean_difference": 0.28, "mean_absolute_difference_as_percent_of_the_mean_size": 19.8, "mean_absolute_difference_in_changes_between_members_as_percent_of_their_mean_size": 77.6}}}, {"quantity": "the top's height over the separated reactants, with the site neutral, any molecule in the gas and any carrier at the band edge of amorphous La₂O₃, in eV", "methods_and_checks": ["Plane-wave PAW DFT, with waves that fade out about a cutoff of 510 eV and end at 561, the one k-point (¼, ¼, ¼) and 0.01 eV of Gaussian smearing. A learned potential proposed each route, and r²SCAN and HSE06 each relaxed its ends and its elastic band, unless a member's note says otherwise. The other hybrids are single points on HSE06's path, and the other functionals on r²SCAN's. Each member has its own lowest route, so the partner atoms can differ, as well as what the series changes. A route has a start and an end. Each is this route's own local minimum, with the reactants or the products side by side, and their lowest form can lie well under it. A site alone was relaxed once from the clean stack's structure, with no search for lower forms. Against 10 measured activation energies of H₂'s reaction with dangling bonds and of the H's loss, with zero-point terms, HSE06 was 0.35 eV off on average (16% of their size). That missed our marks, but beat predicting no change between like cases. The others' mean misses were: HISS 0.36 eV (17%), r²SCAN 0.39 eV (18%). At the Si and Ge of a channel, its barriers counted from H₂ in the gas were on average 0.33 eV too low (21%), and its energies to free an H atom 0.48 eV too high (18%). Some of the measured barriers count from H₂ dissolved in the oxide, which could move that first error by 0.1 eV (6%) either way. Those are all in Si, SiGe, SiC or SiO₂, and no other material's, passivant's or step's energy was checked."], "members": [{"member": "at a depth of 1.2 Å (O38, which was bonded to four O)", "note": "In HSE06 and r²SCAN an atom over 5 Å away moves by over 0.4 Å between the ends, so the energies may include a change in the stack itself. In r²SCAN another route's end, with the products placed otherwise, lies 0.40 eV under this one's, so the barrier from there is that much higher. The two paths differ in whether La8–O81, La19–O168, La8–O195, La16–O87, La19–O177 and La25–O185 change, so some of the functionals' spread may come from that.", "HSE06": 1.26, "HISS": 1.31, "r²SCAN": 0.93, "r²SCAN+rVV10": 0.8, "RPBE": 1.33}, {"member": "at a depth of 5.9 Å (O179, which was bonded to four O)", "note": "In HSE06 and r²SCAN the program warned that an end may lie above its minimum, which would make the barrier from it too low.", "HSE06": 0.91, "HISS": 0.98, "r²SCAN": 0.67, "r²SCAN+rVV10": 0.54, "RPBE": 1.05}], "agreement": {"margin": 0.05, "all methods": {"on_each_member's_sign": {"agree": 2, "disagree": 0}, "on_each_pair's_order": {"agree": 1, "disagree": 0}}, "HISS against HSE06": {"on_each_member's_sign": {"agree": 2, "disagree": 0}, "on_each_pair's_order": {"agree": 1, "disagree": 0}, "mean_difference": 0.06, "mean_absolute_difference_as_percent_of_the_mean_size": 5.5, "mean_absolute_difference_in_changes_between_members_as_percent_of_their_mean_size": 5.7}, "r²SCAN against HSE06": {"on_each_member's_sign": {"agree": 2, "disagree": 0}, "on_each_pair's_order": {"agree": 1, "disagree": 0}, "mean_difference": -0.285, "mean_absolute_difference_as_percent_of_the_mean_size": 26.3, "mean_absolute_difference_in_changes_between_members_as_percent_of_their_mean_size": 25.7}, "r²SCAN+rVV10 against HSE06": {"on_each_member's_sign": {"agree": 2, "disagree": 0}, "on_each_pair's_order": {"agree": 1, "disagree": 0}, "mean_difference": -0.415, "mean_absolute_difference_as_percent_of_the_mean_size": 38.2, "mean_absolute_difference_in_changes_between_members_as_percent_of_their_mean_size": 25.7}, "RPBE against HSE06": {"on_each_member's_sign": {"agree": 2, "disagree": 0}, "on_each_pair's_order": {"agree": 1, "disagree": 0}, "mean_difference": 0.105, "mean_absolute_difference_as_percent_of_the_mean_size": 9.7, "mean_absolute_difference_in_changes_between_members_as_percent_of_their_mean_size": 20.0}}}]}